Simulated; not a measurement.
{"formula": "Sc5ZrNi6", "space_group": "Cmmm", "property": "orbital make-up of the electronic states", "method": {"name": "r²SCAN, with Löwdin's projections of the states", "program": "our DFT code", "known_error": "In our tests on 61 crystals, our DFT code and VASP agreed within 0.05 eV on a centre and 1 point on a share nine times in ten, but another choice of orbitals often changes a share by 10 to 60% of itself, and typically moves a centre by 0.1 eV, or by 0.3 for an early metal's d and 0.7 for a metal's p."}, "notes": ["Our DFT code projects the states on free atoms' orbitals, made orthogonal by Löwdin's method, and our own script averages over energy, so counts and shares are approximate.", "A shell's centre is the mean energy of the middle 80% of its filled states, over all its element's atoms, and its marks are the means around their 10% and 90% points. Its count includes its share of the bonds, so a formally empty shell has one too.", "Energies are from the Fermi level, and states are counted down to −12 eV, or −17 for Sc 3d and Zr 4d. A shell may have gaps between its marks, so its centre is a mean and needn't be a level. Weight in a distant band can pull a mark far out, and the centre too.", "Densities of states are of both spins, and are converged to about 5%, except beside narrow peaks and in dips. Those at the Fermi level are averaged over about 0.1 eV, so beside a steep edge they take in its tail.", "The rest of the states lies in shells that aren't named, such as most elements' outer s, or in no orbital, as between the atoms. Most metals' empty p shells aren't projected on, so their neighbours' counts and shares take in part of that weight.", "The d shell of Sc is wide enough to take in part of the neighbours' states, so its weight in the filled states and at the Fermi level can be too high."], "values": {"filled_shells": {"Sc 3d": {"electrons_per_atom": 1.9, "centre_eV": -2.24, "lower_mark_eV": -3.8, "upper_mark_eV": -0.4}, "Zr 4d": {"electrons_per_atom": 3.3, "centre_eV": -2.62, "lower_mark_eV": -4.1, "upper_mark_eV": -0.5}, "Ni 3d": {"electrons_per_atom": 8.9, "centre_eV": -2.15, "lower_mark_eV": -3.0, "upper_mark_eV": -1.2}}, "states_at_the_fermi_level_per_eV_per_atom": 0.68, "mean_states_per_eV_per_atom_in_ranges_from_the_fermi_level": {"−1.5 to 0 eV": 0.64, "−0.3 to 0 eV": 0.67, "0 to 0.3 eV": 0.75, "0 to 1.5 eV": 0.96}, "shares_at_the_fermi_level_percent": {"Ni 3d": 35, "Sc 3d": 32, "Zr 4d": 10, "the rest": 23}, "states_at_the_fermi_level_per_eV_per_atom_of_its_element": {"Sc 3d": 0.53, "Zr 4d": 0.81, "Ni 3d": 0.47}}, "structure": {"cell": {"a": 4.464, "b": 13.403, "c": 6.319}, "sites": [["Sc", "2a", 0, 0, 0], ["Sc", "4i", 0, 0.3331, 0], ["Sc", "4j", 0, 0.3307, 0.5], ["Zr", "2d", 0, 0, 0.5], ["Ni", "4l", 0, 0.5, 0.2608], ["Ni", "8n", 0, 0.163, 0.2502]], "relaxed_in": "r²SCAN", "starting_structure": "a calculated one from the Alexandria database"}, "ground_state": {"method": "r²SCAN", "program": "our DFT code", "energy_above_hull_meV_per_atom": 16, "magnetic_order": "none"}, "notes_on_the_results": {"notes": ["Within 1.5 eV of the Fermi level the density of states, per eV and atom and averaged over about 0.1 eV, is highest (1.79) at +1.15 eV. It stays above half of that from +0.63 to +1.28 eV. Within 1.5 eV of the Fermi level it is lowest (0.30) at +1.45 eV."]}, "run_times": {"this_property": ["Our DFT code, r²SCAN single point with density of states (12 atoms, 486 k-points, 2,816-point k-mesh for the density of states): 55 s on 16 vCPUs (AMD EPYC)."]}}